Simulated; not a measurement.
{"formula": "MgZr3Tc2", "space_group": "P4/mmm", "property": "electric field gradients and quadrupole couplings", "method": {"name": "r²SCAN", "program": "dft", "known_error": "In our tests on 74 crystals, 83 quadrupole couplings of various elements lay typically 10% from the measured ones, and within 25% four times in five, though small ones can be far off."}, "notes": ["The gradients are for atoms at rest. Vzz is the tensor's principal value of largest size. A coupling is the size of eQVzz/h, for the isotope's tabulated quadrupole moment Q (Stone, IAEA, INDC(NDS)-0833, 2021). A site's number counts its element's sites in the structure's order."], "caution": "Some of these results are doubtful; see the notes after them.", "structure": {"cell": {"a": 3.327, "c": 10.561}, "sites": [["Mg", "1a", 0, 0, 0], ["Zr", "1d", 0.5, 0.5, 0.5], ["Zr", "2h", 0.5, 0.5, 0.2003], ["Tc", "2g", 0, 0, 0.3392]], "relaxed_in": "r²SCAN", "starting_structure": "a calculated one from the Alexandria database"}, "values": {"sites": {"Mg": {"Vzz_1e21_V_per_m2": 0.08, "asymmetry": 0.0, "Vzz_axis": "along c", "isotope": "25Mg", "quadrupole_coupling_size_MHz": 0.386, "highest_NQR_line_MHz": 0.116}, "Zr1": {"Vzz_1e21_V_per_m2": -1.61, "asymmetry": 0.0, "isotope": "91Zr", "quadrupole_coupling_size_MHz": 6.86, "highest_NQR_line_MHz": 2.06}, "Zr2": {"Vzz_1e21_V_per_m2": 5.39, "asymmetry": 0.0, "isotope": "91Zr", "quadrupole_coupling_size_MHz": 22.9, "highest_NQR_line_MHz": 6.88}, "Tc": {"Vzz_1e21_V_per_m2": 2.49, "asymmetry": 0.0, "isotope": "99Tc", "quadrupole_coupling_size_MHz": 7.75, "highest_NQR_line_MHz": 1.29}}}, "ground_state": {"method": "r²SCAN", "program": "dft", "energy_above_hull_meV_per_atom": 0, "magnetic_order": "none"}, "notes_on_the_results": {"notes": ["At Mg, a coarser mesh of k-points changes the gradient by 14%.", "At Zr1, Zr2 and Tc, a coarser mesh of k-points may change the gradient by up to a quarter, or by 0.04 × 10²¹ V/m² where it is small."]}, "run_times": {"this_property": ["r²SCAN single point with electric field gradients (6 atoms, 3,380 k-points): 12 s on 16 vCPUs (Intel Xeon).", "r²SCAN single point with electric field gradients (6 atoms, 1,568 k-points): 33 s on 4 vCPUs (Intel Xeon).", "Together these used 5.4 vCPU-minutes."]}}